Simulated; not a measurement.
{"formula": "Al4SbAs3", "space_group": "P-43m", "property": "electric field gradients and quadrupole couplings", "method": {"name": "r²SCAN+rVV10", "program": "dft", "known_error": "In our tests on 74 crystals, 83 quadrupole couplings of various elements lay typically 10% from the measured ones, and within 25% four times in five, though small ones can be far off."}, "notes": ["The gradients are for atoms at rest. Vzz is the tensor's principal value of largest size. A coupling is the size of eQVzz/h, for the isotope's tabulated quadrupole moment Q (Stone, IAEA, INDC(NDS)-0833, 2021).", "Spin–orbit coupling is left out, which can move the gradients at and beside Sb. In our tests it moved some heavy elements' by next to nothing, and Bi's in Bi₂Se₃ by over half.", "The remaining notes are on the crystal's structure and ground state.", "Without spin–orbit coupling, a narrow gap in r²SCAN+rVV10 of a compound of Sb, Te, Hg or Tl can be too wide as well as too narrow.", "With spin–orbit coupling a gap in r²SCAN+rVV10 is usually too narrow, so it needn't be nearer the real one than the gap without."], "structure": {"cell": {"a": 5.79}, "sites": [["Al", "4e", 0.2591, 0.2591, 0.2591], ["Sb", "1a", 0, 0, 0], ["As", "3c", 0, 0.5, 0.5]], "relaxed_in": "r²SCAN+rVV10", "starting_structure": "an ordered model of a disordered alloy, made by putting other elements into a structure from the Materials Project or the Crystallography Open Database and relaxing it with the learned potential PET-OMat"}, "values": {"sites": {"Al": {"Vzz_1e21_V_per_m2": -0.21, "asymmetry": 0.0, "isotope": "27Al", "quadrupole_coupling_size_MHz": 0.742, "highest_NQR_line_MHz": 0.223}, "Sb": {"Vzz_1e21_V_per_m2": 0.0}, "As": {"Vzz_1e21_V_per_m2": 3.13, "asymmetry": 0.0, "Vzz_axis": "along ⟨100⟩", "isotope": "75As", "quadrupole_coupling_size_MHz": 23.5, "highest_NQR_line_MHz": 11.8}}}, "ground_state": {"method": "r²SCAN+rVV10", "program": "dft", "energy_above_hull_meV_per_atom": 30, "magnetic_order": "none"}, "notes_on_the_results": {"notes": ["Among the atoms of As, Vzz lies along 3 different directions.", "By Löwdin's projections, As's p orbital along the axis of Vzz holds 1.27 electrons, and the two across it 1.31 each on average. These counts move charge from anions to cations, so they compare only between sites with like neighbours, and to about 0.03 electron. In our tests an imbalance of under 0.2 electron followed the gradient poorly."]}, "run_times": {"this_property": ["r²SCAN+rVV10 single point with electric field gradients (8 atoms, 256 k-points): 7 s on 4 vCPUs (AMD EPYC).", "r²SCAN+rVV10 single point (8 atoms, 256 k-points): 12 s on 4 vCPUs (AMD EPYC).", "Together these used 76 vCPU-seconds."]}}